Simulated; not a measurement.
{"formula": "Cs2MnGaS4", "space_group": "Fddd", "property": "refractive index and optical absorption", "method": {"name": "r²SCAN+rVV10 by independent particles, moved to HSE06's gap, without excitons, local fields, phonons or spin–orbit coupling", "program": "dft", "known_error": "We have no test on magnets, and in our tests on 54 other crystals with direct gaps over 1.2 eV, it missed the refractive index measured below the gap by 3% on average."}, "notes": ["HSE06 can hold up moments and open a false gap in a compound that is really a metal, as many with one d electron or a mixed valence are.", "The onsets share the error of HSE06's gap. In our tests on 44 magnetic insulators of 3d metals, HSE06 missed the measured gap, mostly an edge of absorption, by 0.7 eV on average, and was usually too wide.", "The remaining notes are on the crystal's structure and ground state.", "Without a U, the gap in r²SCAN+rVV10 of a compound with moments on an open d shell can be several times too narrow.", "r²SCAN+rVV10 can choose the wrong magnetic order, or give one to a crystal that really has none."], "caution": "Some of these results are doubtful; see the notes after them.", "structure": {"origin_choice": 2, "cell": {"a": 5.907, "b": 13.925, "c": 23.661}, "sites": [["Cs", "16g", 0.125, 0.125, 0.3009], ["Mn", "8a", 0.125, 0.125, 0.125], ["Ga", "8b", 0.125, 0.125, 0.625], ["S", "32h", 0.1266, 0.2785, 0.4218]], "relaxed_in": "r²SCAN+rVV10", "starting_structure": "a calculated one from the Alexandria database"}, "values": {"refractive_index_at_long_wavelengths": 2.15, "electronic_permittivity": 4.64, "refractive_index_at_589_nm": 2.1, "refractive_index_at_589_nm_by_polarisation": {"along a": 2.42, "along b": 2.16, "along c": 1.65}, "birefringence_at_long_wavelengths": 0.24, "birefringence_at_589_nm": 0.781, "abbe_number": null, "onset_of_direct_absorption_at_1_per_μm_eV": 1.13, "onset_above_band_gap_eV": 0.02, "onset_of_direct_absorption_at_10_per_μm_eV": 2.46, "direct_absorption_at_589_nm_per_μm": 2.3, "efficiency_of_an_ideal_solar_cell_0.5_μm_thick_by_direct_absorption_percent": 31.0}, "ground_state": {"method": "r²SCAN+rVV10", "program": "dft", "energy_above_hull_meV_per_atom": 68, "magnetic_order": "antiferromagnetic"}, "notes_on_the_results": {"notes": ["Every transition is moved up by 0.79 eV, which makes the least direct gap 1.11 eV, as in HSE06. That is also its band gap.", "The transition across r²SCAN+rVV10's least direct gap is weak: its Kane energy 2|p|²/m is 0.04 eV, as a mean over polarisations (0.10 along a, 0.00 along b and 0.00 along c). No transition at that point up to 3.0 eV higher has a mean Kane energy of 1 eV.", "Some polarisation reaches 1 per μm at 1.11 eV, and at 1.29 eV all of them do, a spread of 0.18 eV. By axis, it is first reached at 1.11 eV along a, 1.19 eV along b and 1.21 eV along c.", "Up to 8 eV, the mean ε₂, smoothed by 0.1 eV, has 6 peaks, of which the lowest in energy and the most prominent are 1.0 at 1.3 eV, 1.5 at 2.5 eV, 3.2 at 4.8 eV and 5.1 at 7.6 eV.", "Light of 589 nm lies above the direct gap, so the index there is the real part of a complex one, which we haven't tested and which can change fast with the wavelength. The mean index doesn't rise from 656 nm to 486, where it is 2.12 and 2.04, so it has no Abbe number.", "Sunlight (AM1.5G) offers 44.1 mA/cm² above the band gap of 1.11 eV, of which a film 500 nm thick on a mirror, with no reflection at its front, absorbs 41.5. With only the radiative loss of a perfect absorber with that gap, a film's efficiency would be 31.0%. That is as uncertain as the absorption near the edge.", "The shift exceeds the gap that it corrects, so the strength of the absorption near the edge is uncertain. Where that absorption is strong, the index is uncertain too, even at long wavelengths. In a magnet one shift for all transitions is crude, and those within an ion's own shell, which colour many such crystals, are missing. Its magnetic order, with its orbitals, has less symmetry than the given structure, and so adds to any difference between polarisations. Domains, or warmth, would average that part out.", "The order of its spins splits polarisations that the given structure makes alike, so the spread of the onsets is unsure, and the birefringence may owe something to that order."]}, "run_times": {"this_property": ["HSE06 single point with band energies (32 atoms, 6 k-points, bands at 7 k-points, spin-polarised): 68 s on 32 vCPUs (AMD EPYC).", "r²SCAN+rVV10 single point with independent-particle optics (32 atoms, 180 k-points, 329 bands, k·p interpolation between the k-points, spin-polarised): 21 min on 16 vCPUs (Intel Xeon).", "r²SCAN+rVV10 single point with independent-particle optics (32 atoms, 180 k-points, 1 k-point for the optics, 62 empty bands, spin-polarised): 13 min on 16 vCPUs (Intel Xeon).", "Together these used 9.6 vCPU-hours."]}}